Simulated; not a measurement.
{"formula": "Y2AgGe2", "space_group": "P4/mbm", "property": "orbital make-up of the electronic states", "method": {"name": "r²SCAN, with Löwdin's projections of the states", "program": "our DFT code", "known_error": "In our tests on 61 crystals, our DFT code and VASP agreed within 0.05 eV on a centre and 1 point on a share nine times in ten, but another choice of orbitals often changes a share by 10 to 60% of itself, and typically moves a centre by 0.1 eV, or by 0.3 for an early metal's d and 0.7 for a metal's p."}, "notes": ["Our DFT code projects the states on free atoms' orbitals, made orthogonal by Löwdin's method, and our own script averages over energy, so counts and shares are approximate.", "A shell's centre is the mean energy of the middle 80% of its filled states, over all its element's atoms, and its marks are the means around their 10% and 90% points. Its count includes its share of the bonds, so a formally empty shell has one too.", "Energies are from the Fermi level, and states are counted down to −12 eV, or −17 for Y 4d, Ge 4s and Ge 4p. A shell may have gaps between its marks, so its centre is a mean and needn't be a level. Weight in a distant band can pull a mark far out, and the centre too.", "Densities of states are of both spins, and are converged to about 5%, except beside narrow peaks and in dips. Those at the Fermi level are averaged over about 0.1 eV, so beside a steep edge they take in its tail.", "The rest of the states lies in shells that aren't named, such as most elements' outer s, or in no orbital, as between the atoms. Most metals' empty p shells aren't projected on, so their neighbours' counts and shares take in part of that weight.", "The d shell of Y is wide enough to take in part of the neighbours' states, so its weight in the filled states and at the Fermi level can be too high."], "structure": {"cell": {"a": 7.141, "c": 4.255}, "sites": [["Y", "4g", 0.1766, 0.6766, 0], ["Ag", "2b", 0, 0, 0.5], ["Ge", "4h", 0.3751, 0.8751, 0.5]], "relaxed_in": "r²SCAN", "starting_structure": "a calculated one from the Alexandria database"}, "values": {"filled_shells": {"Y 4d": {"electrons_per_atom": 2.1, "centre_eV": -2.22, "lower_mark_eV": -7.3, "upper_mark_eV": -0.3}, "Ag 4d": {"electrons_per_atom": 9.7, "centre_eV": -4.94, "lower_mark_eV": -5.3, "upper_mark_eV": -4.1}, "Ge 4s": {"electrons_per_atom": 1.4, "centre_eV": -8.74, "lower_mark_eV": -10.3, "upper_mark_eV": -4.7}, "Ge 4p": {"electrons_per_atom": 3.1, "centre_eV": -2.69, "lower_mark_eV": -5.8, "upper_mark_eV": -0.9}}, "states_at_the_fermi_level_per_eV_per_atom": 0.48, "mean_states_per_eV_per_atom_in_ranges_from_the_fermi_level": {"−1.5 to 0 eV": 0.51, "−0.3 to 0 eV": 0.47, "0 to 0.3 eV": 0.38, "0 to 1.5 eV": 0.31}, "shares_at_the_fermi_level_percent": {"Y 4d": 63, "Ge 4p": 20, "Ag 4d": 4, "Ge 4s": 1, "the rest": 13}, "states_at_the_fermi_level_per_eV_per_atom_of_its_element": {"Y 4d": 0.76, "Ag 4d": 0.095, "Ge 4s": 0.013, "Ge 4p": 0.24}}, "ground_state": {"method": "r²SCAN", "program": "our DFT code", "energy_above_hull_meV_per_atom": 47, "magnetic_order": "none"}, "notes_on_the_results": {"notes": ["Within 1.5 eV of the Fermi level the density of states, per eV and atom and averaged over about 0.1 eV, is highest (0.72) at −0.65 eV. Within 1.5 eV of the Fermi level it is lowest (0.25) at +1.25 eV."]}, "run_times": {"this_property": ["Our DFT code, r²SCAN single point with density of states (10 atoms, 200 k-points, 1,296-point k-mesh for the density of states): 17 s on 16 vCPUs (AMD EPYC)."]}}